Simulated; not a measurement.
{"material": "SbI₃ on GeBi₂Te₄", "family": "stacked monolayers of unlike semiconductors", "design": {"first": "GeBi2Te4", "second": "SbI3"}, "what": "The band offsets of one monolayer on another. The barrier for an electron is the second sheet's conduction edge less the first's, and for a hole the first's valence edge less the second's. Where a sheet's two faces are of different elements, the one named last faces the other sheet. A polar sheet's free structure may be given either way up. No sheet's stability was tested. Structures are Cartesian, in Å.", "method": "The programs are VASP 6.6.1 (our patched build r9) and our DFT code, both without spin polarisation. Each free sheet is relaxed in r²SCAN+rVV10 in VASP, within its structure type, after a rough relaxation in PBEsol. Its band edges against the vacuum are from HSE06 in VASP, plus a shift by spin–orbit coupling. Its r²SCAN edges, which are given for comparison, are also VASP's, without the coupling. For GeBi₂Te₄, the spin–orbit shift is the difference between HSE06's bands with and without the coupling, in our DFT code. That sheet's bands are then interpolated onto a finer k-mesh, with the help of r²SCAN's bands with the coupling, also from our DFT code. For SbI₃, the spin–orbit shift is from r²SCAN in VASP. A slightly strained common cell gives the spacing, the binding and the dipole that joining makes, which is added to the offsets. The stack is relaxed in r²SCAN+rVV10 in VASP, with no dipole correction, and then in our DFT code, with a dipole correction, to forces of 0.03 eV/Å. Its binding and dipole are from single points in r²SCAN+rVV10 in our DFT code, with a dipole correction and without spin–orbit coupling. The common cell stands for a twisted or incommensurate stack, on which the spacing and binding depend. The sheets' mixing of states and screening of each other are left out, as are excitons, and an alloy is one ordered cell. The check against measurements used only VASP, with spin–orbit shifts from r²SCAN, so the steps in our DFT code are untested against measurement.", "check_against_measurements": {"summary": "No barrier for electrons was scored against a measurement in this family. Five between dichalcogenides of Mo, W or Pt were missed by 0.07 eV on average (Baranowski 2017, Li 2021, Catanzaro 2023, Zhao 2024, Zhang 2025). The one that was found for another sheet, from MoS₂ into BN, is converted from two measurements for holes that disagree (Xing 2020, Huberich 2026), and the calculation is 1.3 eV under their mean. The barrier for holes failed its check, mostly through doubtful measurements that it missed by up to 2.8 eV, as from WSe₂ into SnS₂ (Zribi 2019). It was 0.4 to 0.5 eV too small into BN from three dichalcogenides (Ulstrup 2019, Sushko 2020, Magorrian 2022), and 0.4 too large from MoSe₂ into PbI₂ (Xiao 2020). From WS₂ into GaS it is 0.97 eV, against 0.58 for stoichiometric GaS and 0.92 for a sulphur-poor film (Lu 2021). The least change below is a guess from those misses. No binding energy was checked.", "properties": {"barrier for electrons": {"bar": "unchecked", "least_change_taken_as_resolved": "0.6 eV"}}, "failed": {"barrier for holes": "an error in a change of 1.12 eV, against a bar of 0.35 and 1.07 for predicting no change, mostly through three doubtful measurements among nine"}}, "first": {"name": "GeBi2Te4", "formula": "GeBi2Te4", "structure_type": "seven planes, like GeBi₂Te₄", "edges_against_the_facing_vacuum_eV": {"r2SCAN": {"valence": -5.325, "conduction": -4.1}, "HSE06": {"valence": -5.469, "conduction": -4.064}, "HSE06_with_spin_orbit_shift": {"valence": -5.32, "conduction": -4.788}}, "edges_in_this_cell's_zone": ["0.39 Å⁻¹ from Γ", "Γ"], "gap_eV": 0.532, "least_direct_gap_eV": 0.641, "vacuum_rise_from_far_to_facing_side_eV": -0.0, "before_relaxing": {"symbols": ["Ge", "Te", "Te", "Bi", "Bi", "Te", "Te"], "cell": [[4.359044, 0.0, 0.0], [-2.179522, 3.775043, 0.0], [0.0, 0.0, 25.003277]], "positions": [[0.0, -0.0, 12.501639], [0.0, 2.516695, 10.839221], [2.179522, 1.258348, 14.164056], [2.179522, 1.258348, 8.738239], [0.0, 2.516695, 16.265038], [0.0, -0.0, 7.0], [0.0, -0.0, 18.003277]]}, "relaxed": {"symbols": ["Ge", "Te", "Te", "Bi", "Bi", "Te", "Te"], "cell": [[4.322099, 0.0, 0.0], [-2.161049, 3.743047, 0.0], [0.0, 0.0, 25.002492]], "positions": [[0.0, 0.0, 12.501247], [0.0, 2.495365, 10.846058], [2.161049, 1.247682, 14.156435], [2.161049, 1.247682, 8.742916], [-0.0, 2.495365, 16.259577], [0.0, 0.0, 7.000001], [0.0, 0.0, 18.002493]]}}, "second": {"name": "SbI3", "formula": "SbI3", "structure_type": "a honeycomb of octahedra, like BiI₃", "edges_against_the_facing_vacuum_eV": {"r2SCAN": {"valence": -6.303, "conduction": -3.848}, "HSE06": {"valence": -6.57, "conduction": -3.783}, "HSE06_with_spin_orbit_shift": {"valence": -6.431, "conduction": -4.015}}, "edges_in_this_cell's_zone": ["0.33 Å⁻¹ from Γ", "Γ"], "gap_eV": 2.416, "least_direct_gap_eV": 2.592, "vacuum_rise_from_far_to_facing_side_eV": 0.0, "before_relaxing": {"symbols": ["I", "I", "I", "Sb", "I", "I", "Sb", "I"], "cell": [[7.034205, 0.0, 0.0], [-3.517102, 6.0918, 0.0], [0.0, 0.0, 17.204883]], "positions": [[1.172367, 2.0306, 7.0], [2.344735, 0.0, 10.204883], [4.68947, -0.0, 7.0], [0.0, 4.0612, 8.602441], [2.344735, 4.0612, 10.204883], [-2.344735, 4.0612, 7.0], [3.517102, 2.0306, 8.602441], [-1.172367, 2.0306, 10.204883]]}, "relaxed": {"symbols": ["I", "I", "I", "Sb", "I", "I", "Sb", "I"], "cell": [[7.439989, 0.0, 0.0], [-3.719994, 6.443219, 0.0], [0.0, 0.0, 17.555142]], "positions": [[1.267696, 2.195714, 7.0], [2.535392, 0.0, 10.555142], [4.904597, 0.0, 7.0], [0.0, 4.295479, 8.777571], [2.452298, 4.247505, 10.555142], [-2.452298, 4.247505, 7.0], [3.719994, 2.14774, 8.777571], [-1.267696, 2.195714, 10.555142]]}}, "alignment": "type I, with both carriers lowest in GeBi₂Te₄", "barriers_from_first_into_second_eV": {"electron": 0.761, "hole": 1.123}, "stack": {"principal_strains": [[-0.0223, -0.0223], [0.0239, 0.0239]], "spacing_A": 3.589, "rigid_binding_meV_per_A2": 11.84, "rise_of_second_sheet_by_the_dipole_eV": -0.011, "before_relaxing": {"symbols": ["Ge", "Te", "Te", "Bi", "Bi", "Te", "Te", "Ge", "Te", "Te", "Bi", "Bi", "Te", "Te", "Ge", "Te", "Te", "Bi", "Bi", "Te", "Te", "Ge", "Te", "Te", "Bi", "Bi", "Te", "Te", "Ge", "Te", "Te", "Bi", "Bi", "Te", "Te", "Ge", "Te", "Te", "Bi", "Bi", "Te", "Te", "Ge", "Te", "Te", "Bi", "Bi", "Te", "Te", "Ge", "Te", "Te", "Bi", "Bi", "Te", "Te", "Ge", "Te", "Te", "Bi", "Bi", "Te", "Te", "Ge", "Te", "Te", "Bi", "Bi", "Te", "Te", "Ge", "Te", "Te", "Bi", "Bi", "Te", "Te", "Ge", "Te", "Te", "Bi", "Bi", "Te", "Te", "Ge", "Te", "Te", "Bi", "Bi", "Te", "Te", "I", "I", "I", "Sb", "I", "I", "Sb", "I", "I", "I", "I", "Sb", "I", "I", "Sb", "I", "I", "I", "I", "Sb", "I", "I", "Sb", "I", "I", "I", "I", "Sb", "I", "I", "Sb", "I"], "cell": [[15.235824, 0.0, 0.0], [-7.617911, 13.194612, 0.0], [0.0, 0.0, 32.184634]], "positions": [[-3.515958, 12.179642, 12.501246], [-1.757978, 10.488025, 10.846057], [-4.101952, 9.811379, 14.156434], [-4.101952, 9.811379, 8.742915], [-1.757978, 10.488025, 16.259576], [-3.515958, 12.179642, 7.0], [-3.515958, 12.179642, 18.002492], [0.585994, 11.164672, 12.501246], [2.343974, 9.473055, 10.846057], [1e-06, 8.796409, 14.156434], [1e-06, 8.796409, 8.742915], [2.343974, 9.473055, 16.259576], [0.585994, 11.164672, 7.0], [0.585994, 11.164672, 18.002492], [4.687947, 10.149702, 12.501246], [6.445927, 8.458085, 10.846057], [4.101953, 7.781439, 14.156434], [4.101953, 7.781439, 8.742915], [6.445927, 8.458085, 16.259576], [4.687947, 10.149702, 7.0], [4.687947, 10.149702, 18.002492], [8.789899, 9.134731, 12.501246], [10.547879, 7.443115, 10.846057], [8.203906, 6.766468, 14.156434], [8.203906, 6.766468, 8.742915], [10.547879, 7.443115, 16.259576], [8.789899, 9.134731, 7.0], [8.789899, 9.134731, 18.002492], [-2.343972, 8.119761, 12.501246], [-0.585992, 6.428144, 10.846057], [-2.929965, 5.751498, 14.156434], [-2.929965, 5.751498, 8.742915], [-0.585992, 6.428144, 16.259576], [-2.343972, 8.119761, 7.0], [-2.343972, 8.119761, 18.002492], [1.75798, 7.104791, 12.501246], [3.51596, 5.413174, 10.846057], [1.171987, 4.736528, 14.156434], [1.171987, 4.736528, 8.742915], [3.51596, 5.413174, 16.259576], [1.75798, 7.104791, 7.0], [1.75798, 7.104791, 18.002492], [5.859933, 6.089821, 12.501246], [7.617913, 4.398204, 10.846057], [5.27394, 3.721558, 14.156434], [5.27394, 3.721558, 8.742915], [7.617913, 4.398204, 16.259576], [5.859933, 6.089821, 7.0], [5.859933, 6.089821, 18.002492], [9.961885, 5.074851, 12.501246], [11.719865, 3.383234, 10.846057], [9.375892, 2.706588, 14.156434], [9.375892, 2.706588, 8.742915], [11.719865, 3.383234, 16.259576], [9.961885, 5.074851, 7.0], [9.961885, 5.074851, 18.002492], [-1.171986, 4.059881, 12.501246], [0.585994, 2.368264, 10.846057], [13.477845, 1.691618, 14.156434], [13.477845, 1.691618, 8.742915], [0.585994, 2.368264, 16.259576], [-1.171986, 4.059881, 7.0], [-1.171986, 4.059881, 18.002492], [2.929966, 3.04491, 12.501246], [4.687946, 1.353294, 10.846057], [2.343973, 0.676647, 14.156434], [2.343973, 0.676647, 8.742915], [4.687946, 1.353294, 16.259576], [2.929966, 3.04491, 7.0], [2.929966, 3.04491, 18.002492], [7.031919, 2.02994, 12.501246], [8.789899, 0.338323, 10.846057], [-1.171985, 12.856289, 14.156434], [-1.171985, 12.856289, 8.742915], [8.789899, 0.338323, 16.259576], [7.031919, 2.02994, 7.0], [7.031919, 2.02994, 18.002492], [11.133871, 1.01497, 12.501246], [5.273941, 12.517965, 10.846057], [2.929967, 11.841319, 14.156434], [2.929967, 11.841319, 8.742915], [5.273941, 12.517965, 16.259576], [11.133871, 1.01497, 7.0], [11.133871, 1.01497, 18.002492], [0.0, 0.0, 12.501246], [-5.859931, 11.502995, 10.846057], [7.03192, 10.826349, 14.156434], [7.03192, 10.826349, 8.742915], [-5.859931, 11.502995, 16.259576], [0.0, 0.0, 7.0], [0.0, 0.0, 18.002492], [-2.200943, 4.519083, 25.184634], [10.438856, 4.519083, 21.629492], [9.225924, 2.418223, 25.184634], [0.31, 4.568204, 23.407063], [-0.988012, 2.418224, 21.629492], [1.522932, 6.767306, 25.184634], [11.736869, 2.369102, 23.407063], [-0.902931, 6.767306, 21.629492], [5.416969, 4.519083, 25.184634], [2.820944, 4.519083, 21.629492], [1.608012, 2.418223, 25.184634], [7.927912, 4.568204, 23.407063], [6.6299, 2.418224, 21.629492], [9.140844, 6.767306, 25.184634], [4.118957, 2.369102, 23.407063], [6.714981, 6.767306, 21.629492], [-6.009898, 11.116389, 25.184634], [6.629901, 11.116389, 21.629492], [5.416969, 9.015529, 25.184634], [-3.498955, 11.165511, 23.407063], [-4.796967, 9.01553, 21.629492], [5.331887, 0.17, 25.184634], [7.927913, 8.966408, 23.407063], [2.906025, 0.17, 21.629492], [1.608013, 11.116389, 25.184634], [-0.988011, 11.116389, 21.629492], [-2.200943, 9.015529, 25.184634], [4.118957, 11.165511, 23.407063], [2.820945, 9.01553, 21.629492], [12.949799, 0.17, 25.184634], [0.310001, 8.966408, 23.407063], [10.523937, 0.17, 21.629492]]}, "relaxed": {"symbols": ["Ge", "Te", "Te", "Bi", "Bi", "Te", "Te", "Ge", "Te", "Te", "Bi", "Bi", "Te", "Te", "Ge", "Te", "Te", "Bi", "Bi", "Te", "Te", "Ge", "Te", "Te", "Bi", "Bi", "Te", "Te", "Ge", "Te", "Te", "Bi", "Bi", "Te", "Te", "Ge", "Te", "Te", "Bi", "Bi", "Te", "Te", "Ge", "Te", "Te", "Bi", "Bi", "Te", "Te", "Ge", "Te", "Te", "Bi", "Bi", "Te", "Te", "Ge", "Te", "Te", "Bi", "Bi", "Te", "Te", "Ge", "Te", "Te", "Bi", "Bi", "Te", "Te", "Ge", "Te", "Te", "Bi", "Bi", "Te", "Te", "Ge", "Te", "Te", "Bi", "Bi", "Te", "Te", "Ge", "Te", "Te", "Bi", "Bi", "Te", "Te", "I", "I", "I", "Sb", "I", "I", "Sb", "I", "I", "I", "I", "Sb", "I", "I", "Sb", "I", "I", "I", "I", "Sb", "I", "I", "Sb", "I", "I", "I", "I", "Sb", "I", "I", "Sb", "I"], "cell": [[15.235824, 0.0, 0.0], [-7.617911, 13.194612, 0.0], [0.0, 0.0, 32.341126]], "positions": [[-3.681558, 12.145857, 12.596289], [-1.912995, 10.462493, 10.914538], [-4.256003, 9.788676, 14.292902], [-4.254434, 9.78279, 8.763518], [-1.897483, 10.445051, 16.433951], [-3.670881, 12.152391, 6.983854], [-3.653272, 12.122546, 18.217617], [0.435722, 11.120993, 12.596714], [2.196115, 9.436284, 10.914676], [-0.141567, 8.763258, 14.277186], [-0.152356, 8.767352, 8.770053], [2.216212, 9.430176, 16.426413], [0.430809, 11.13353, 6.983126], [0.475396, 11.138474, 18.181345], [4.542519, 10.103706, 12.597313], [6.299647, 8.419495, 10.917215], [3.958283, 7.730399, 14.279846], [3.950603, 7.744968, 8.770068], [6.292445, 8.420395, 16.446018], [4.532184, 10.112508, 6.983632], [4.545479, 10.133044, 18.2207], [8.639348, 9.105331, 12.603789], [10.396321, 7.419808, 10.91668], [8.054817, 6.737479, 14.290445], [8.054969, 6.731015, 8.764608], [10.389668, 7.42208, 16.444039], [8.637115, 9.102232, 6.981477], [8.624282, 9.09839, 18.242074], [-2.490046, 8.095628, 12.603706], [-0.739751, 6.400973, 10.917456], [-3.077949, 5.74499, 14.281059], [-3.082897, 5.721551, 8.769359], [-0.734892, 6.401956, 16.459154], [-2.496097, 8.090829, 6.985226], [-2.490753, 8.088043, 18.243698], [1.607069, 7.068287, 12.607837], [3.364071, 5.374597, 10.918052], [1.009216, 4.704108, 14.284207], [1.017183, 4.704953, 8.771066], [3.353037, 5.365702, 16.444002], [1.604759, 7.071721, 6.988397], [1.621568, 7.070999, 18.235515], [5.704944, 6.052831, 12.596703], [7.469001, 4.365047, 10.913309], [5.108343, 3.677794, 14.277339], [5.123078, 3.688197, 8.769799], [7.445482, 4.362782, 16.408757], [5.708621, 6.054471, 6.984372], [5.684674, 6.036935, 18.226327], [9.815604, 5.057518, 12.59392], [11.564974, 3.35553, 10.915193], [9.220677, 2.686785, 14.271009], [9.222849, 2.672548, 8.76802], [11.559553, 3.377832, 16.408535], [9.81237, 5.041956, 6.982206], [9.775814, 5.050215, 18.200781], [-1.325772, 4.037309, 12.603972], [0.422928, 2.334182, 10.91931], [13.317475, 1.667485, 14.282189], [13.31925, 1.658384, 8.767137], [0.420837, 2.34088, 16.450181], [-1.326318, 4.028814, 6.987206], [-1.344299, 4.047532, 18.230291], [2.761409, 3.010227, 12.604958], [4.527403, 1.319905, 10.916103], [2.165741, 0.639448, 14.286318], [2.187235, 0.646131, 8.766774], [4.517362, 1.299422, 16.408898], [2.774976, 3.013611, 6.987278], [2.772316, 2.985037, 18.222427], [6.870657, 1.995645, 12.590084], [8.637308, 0.305773, 10.912232], [-1.332358, 12.812733, 14.271955], [-1.324578, 12.827539, 8.768957], [8.643936, 0.304169, 16.366827], [6.879373, 1.998721, 6.982143], [6.872816, 1.963645, 18.160172], [10.985727, 0.982328, 12.592361], [5.117983, 12.480514, 10.915218], [2.794103, 11.797627, 14.272981], [2.773829, 11.807672, 8.766872], [5.128876, 12.497607, 16.42805], [10.979168, 0.980769, 6.981372], [10.967736, 1.016591, 18.17], [-7.778993, 13.161646, 12.597731], [-6.020915, 11.470581, 10.918889], [6.877596, 10.786351, 14.295232], [6.875869, 10.790877, 8.762242], [-6.018037, 11.466203, 16.453394], [7.460386, 13.162246, 6.984242], [-0.154225, -0.01871, 18.242967], [-1.705275, 4.490794, 25.33397], [11.010848, 4.431097, 21.815258], [9.769359, 2.558882, 25.363493], [0.759187, 4.665811, 23.510378], [-0.474204, 2.417989, 21.870285], [1.814757, 6.895805, 25.298449], [12.227072, 2.415019, 23.599149], [-0.533714, 6.804019, 21.792014], [6.035213, 4.665173, 25.346959], [3.279326, 4.726517, 21.855595], [2.133243, 2.64846, 25.350801], [8.438345, 4.675402, 23.612373], [7.130437, 2.581188, 21.897327], [9.660895, 6.945147, 25.260191], [4.581193, 2.517529, 23.590634], [7.366848, 6.804443, 21.725517], [-5.673302, 11.238086, 25.251918], [6.932134, 11.076947, 21.72061], [5.884652, 8.98131, 25.235033], [-3.116958, 11.299577, 23.565848], [-4.395022, 9.3069, 21.712947], [5.686768, 0.337092, 25.334159], [8.359014, 9.058774, 23.529456], [3.413083, 0.466414, 21.799911], [2.007794, 11.089187, 25.304346], [-0.668514, 11.22698, 21.822189], [-1.889432, 9.222569, 25.292772], [4.529656, 11.195423, 23.573097], [3.051857, 9.115827, 21.739422], [13.333187, 0.061368, 25.34958], [0.680028, 9.052275, 23.516003], [10.971813, 0.170347, 21.894502]]}}, "run_times": ["HSE06 bands of a free sheet in our DFT code, on 12×12 k-points (7 atoms): 44 s on 16 vCPUs (Intel Xeon).", "HSE06 bands of a free sheet with spin–orbit coupling in our DFT code, on 12×12 k-points (7 atoms): 2,138 s on 16 vCPUs (Intel Xeon).", "r²SCAN bands of a free sheet with spin–orbit coupling in our DFT code, on 24×24 k-points (7 atoms): 29 s on 16 vCPUs (Intel Xeon).", "relaxation in r²SCAN+rVV10, in our DFT code (123 atoms): 478 s on 32 vCPUs (Intel Xeon).", "single point in r²SCAN+rVV10, in our DFT code (123 atoms): 143 s on 32 vCPUs (Intel Xeon).", "single point in r²SCAN+rVV10, in our DFT code, 2 runs (32 to 91 atoms): 46 to 222 s each on 16 vCPUs (Intel Xeon)."]}